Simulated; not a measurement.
{"formula": "CsBa2Nb3O10", "space_group": "P4/mmm", "property": "lattice thermal conductivity", "of": {"temperature_K": 300}, "method": {"name": "harmonic phonons by finite displacements in r²SCAN", "program": "Our DFT code for the forces and phonopy 4.13 for the interpolation, with our own scripts for the force constants and sums", "known_error": "In our tests of r²SCAN, 11 of 136 crystals with a measured structure had an imaginary mode, and in 7 crystals whose lowest mode was at 20i to 73i cm⁻¹, VASP's lay within 9 cm⁻¹ of it."}, "notes": ["The remaining notes are on the crystal's structure and ground state.", "The gap in r²SCAN is typically 20 to 30% too narrow, by our tests."], "caution": "Some of these results are doubtful; see the notes after them.", "structure": {"cell": {"a": 3.977, "c": 15.78}, "sites": [["Cs", "1a", 0, 0, 0], ["Ba", "2g", 0, 0, 0.3566], ["Nb", "1d", 0.5, 0.5, 0.5], ["Nb", "2h", 0.5, 0.5, 0.2101], ["O", "2e", 0, 0.5, 0.5], ["O", "2h", 0.5, 0.5, 0.0991], ["O", "2h", 0.5, 0.5, 0.3755], ["O", "4i", 0, 0.5, 0.2349]], "relaxed_in": "r²SCAN", "starting_structure": "a measured one from the Crystallography Open Database"}, "values": {"conductivity_W_per_m_K": null}, "ground_state": {"method": "r²SCAN", "program": "our DFT code", "energy_above_hull_meV_per_atom": 0, "magnetic_order": "none"}, "notes_on_the_results": {"notes": ["No conductivity was calculated, since the Boltzmann equation needs every phonon to be real.", "There are imaginary modes at 2 of the 6 wavevectors that were calculated. The lowest calculated mode is 59i cm⁻¹ at A. It has 100% of its kinetic energy on O, and moves the atoms mostly perpendicular to c. O moves furthest. So the crystal would distort at 0 K, unless zero-point motion prevents it. Heat can make such a structure stable, which harmonic phonons can't show."]}, "run_times": {"this_property": ["Our DFT code, r²SCAN single point (16 atoms, 128 k-points): 22 s on 4 vCPUs (AMD EPYC).", "Our DFT code, r²SCAN single point, 51 runs: from 8 s (16 atoms, 128 k-points) to 30 s (32 atoms, 64 k-points) on 16 vCPUs (AMD EPYC), summing to 17 min.", "Our DFT code, r²SCAN DFPT permittivity and Born charges with their ground state (16 atoms, 64 k-points, further k-points of its own for the field's response): 18 s on 16 vCPUs (AMD EPYC).", "phonopy, phonon spectrum and thermal properties from given force constants (16 atoms): 3 s on 4 vCPUs (AMD EPYC).", "phonopy, phonon density of states from given force constants (16 atoms): 2 s on 4 vCPUs (AMD EPYC).", "Together these used 4.6 vCPU-hours."]}}